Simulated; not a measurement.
{"formula": "Fe2Rh9Ir", "space_group": "P4/mmm", "property": "altermagnetism and spin splitting", "method": {"name": "r²SCAN", "program": "dft", "known_error": "Its classing of a given order agreed with a second analysis for all 137 antiferromagnets in our tests, so it is as sure as the calculated order and structure."}, "notes": ["In the calculated order, spins are opposed in all of the Fe–Fe pairs at 3.68 Å and in none at 3.79 Å. The real crystal's pattern can be another.", "The values leave out spin–orbit coupling.", "The remaining notes are on the crystal's structure and ground state.", "r²SCAN puts the magnetic metals Cr, Fe and Co too low in energy beside many of their compounds, so one that has been made can seem unstable, most of all where that element is among its competing phases.", "r²SCAN can give a metal moments that are too large, or that the real one lacks, and can choose the wrong order."], "structure": {"cell": {"a": 3.791, "c": 11.36}, "sites": [["Fe", "2g", 0, 0, 0.338], ["Rh", "1c", 0.5, 0.5, 0], ["Rh", "2e", 0, 0.5, 0.5], ["Rh", "2h", 0.5, 0.5, 0.3339], ["Rh", "4i", 0, 0.5, 0.1671], ["Ir", "1a", 0, 0, 0]], "relaxed_in": "r²SCAN", "starting_structure": "a calculated one from the Alexandria database"}, "values": {"is_altermagnet": false, "largest_spin_moment_within_a_sphere_μB": 3.39}, "ground_state": {"method": "r²SCAN", "program": "dft", "energy_above_hull_meV_per_atom": 25, "magnetic_order": "antiferromagnetic"}, "notes_on_the_results": {"notes": ["It isn't an altermagnet, since an inversion takes one spin's atoms to the other's, which makes the two spins' bands the same at every k-point. None of the orders that were searched is one."]}}